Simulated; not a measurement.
{"formula": "Na3In(PO4)2", "space_group": "C2/m", "property": "large polarons", "method": {"name": "r²SCAN, by Fröhlich's model and Feynman's solution of it, from the band masses, the Born charges and the vibrations at Γ", "program": "dft", "known_error": "In our tests on six simple semiconductors and halides, the electrons' coupling lay within 20% of the value that follows from measurements in five (listed by Devreese, arXiv:cond-mat/0004497) and was half of it in CuCl (whose measured phonon we took from memory), and holes, edges of d or f bands and compounds of Pb, Bi or Po weren't tested."}, "notes": ["Spin–orbit coupling is left out. Where an edge is made of the levels of In, other than s levels, it can change that carrier's mass severalfold, and the other values change with the mass.", "Masses are in electron masses, at the polar phonons' energy from each band edge, and α is the Fröhlich coupling. The model leaves out short-range forces, which can trap a carrier whatever its α.", "Here k is in the reciprocal vectors of the cell that is given.", "The remaining notes are on the crystal's structure and ground state.", "The gap in r²SCAN is typically 20 to 30% too narrow, by our tests."], "structure": {"cell": {"a": 8.635, "b": 5.466, "c": 7.023, "beta": 90.14}, "sites": [["Na", "2a", 0, 0, 0], ["Na", "4i", 0.3104, 0, 0.7854], ["In", "2c", 0, 0, 0.5], ["P", "4i", 0.3469, 0, 0.2775], ["O", "4i", 0.2454, 0, 0.4571], ["O", "4i", 0.2493, 0, 0.099], ["O", "8j", 0.0452, 0.2701, 0.7213]], "relaxed_in": "r²SCAN", "starting_structure": "a calculated one from the Materials Project"}, "values": {"electron_frohlich_coupling": 3.91, "electron_polaron_binding_meV": 183, "electron_polaron_mass_m_e": 1.3, "hole_frohlich_coupling": 7.98, "hole_polaron_binding_meV": null, "hole_polaron_mass_m_e": null, "mean_longitudinal_polar_phonon_meV": 44}, "ground_state": {"method": "r²SCAN", "program": "dft", "energy_above_hull_meV_per_atom": 0, "magnetic_order": "none"}, "notes_on_the_results": {"notes": ["ε∞ is 2.64 and ε₀ is 12.3, and 1/ε∞ − 1/ε₀, as a mean over directions, is 0.280. The longitudinal polar modes that screen most lie between 10 and 142 meV. One mean stands for them only roughly.", "Electrons, at Γ: the conductivity mass is 0.53, and α uses ⟨√m⟩² = 0.53. Summed over the polar modes, α is 3.91, and with a mean phonon of 44 meV the length √(ħ/2mω) is 12.8 Å. The polaron is bound by 183 meV, and its mass is 1.3.", "Holes, at the zone-boundary point k = (1, 0, 0): the conductivity mass is 2.1, and α uses ⟨√m⟩² = 2.3. Summed over the polar modes, α is 7.98, and with a mean phonon of 45 meV the length √(ħ/2mω) is 6.2 Å. The polaron is bound by 431 meV, and its mass is 120. With the band's anisotropy, the coupling is taken to add to the polaron's mass as α = 8.81 would in a round band. The polaron's binding and mass count as no value, since so strongly coupled a carrier may well trap itself and hop, which a large polaron's model doesn't describe."]}, "run_times": {"this_property": ["r²SCAN DFPT Γ-point phonons, permittivity and Born charges with their ground state (14 atoms, 64 k-points, further k-points of its own for the field's response): 31 s on 16 vCPUs (Intel Xeon).", "r²SCAN single point with band energies, 2 runs (14 atoms, 64 k-points, bands at 105 k-points): 7 to 8 s each on 16 vCPUs (Intel Xeon).", "r²SCAN single point with band energies, 2 runs (14 atoms, 64 k-points): 9 s (bands at 16 k-points) and 9 s (bands at 11 k-points) on 4 vCPUs (AMD EPYC).", "Together these used 13 vCPU-minutes."]}}